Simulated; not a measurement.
{"formula": "CaV3(P2O7)2", "space_group": "P2_1/c", "property": "orbital make-up of the electronic states", "method": {"name": "r²SCAN+U (U = 1 eV on V), with Löwdin's projections of the states", "program": "our DFT code", "known_error": "In our tests on eleven compounds of Cr to Ni, VASP's U, which acts on other orbitals than our DFT code's, gave the d states 1 to 9 points more of the valence edge, in one made the lowest empty state another band's, and moved the d states' centre up by up to 0.4 eV and the anion's p down by up to 0.6 in the five where those were compared, while another choice of orbitals often changes a share by 10 to 60% of itself."}, "notes": ["Our DFT code projects the states on free atoms' orbitals, made orthogonal by Löwdin's method, and our own script averages over energy, so counts and shares are approximate.", "A shell's centre is the mean energy of the middle 80% of its filled states, over all its element's atoms, and its marks are the means around their 10% and 90% points. Its count includes its share of the bonds, so a formally empty shell has one too.", "What a shell has below the lowest energy that is counted, as in the 2s bands of N, O and F, is left out, so its count can be short.", "Energies are from the valence-band top, and states are counted down to −12 eV. A shell may have gaps between its marks, so its centre is a mean and needn't be a level. Weight in a distant band can pull a mark far out, and the centre too.", "The U lowers the filled states of the shell that it acts on and raises the empty ones, so these figures depend on its size.", "The shares of the highest filled and the lowest empty state are means over any states that are degenerate with them. Those within 0.3 eV can differ, since a flatter band nearby can outweigh that state.", "The empty d shell of Ca is projected on for the shares, and not for the counts.", "The d shell of Ca is wide enough to take in part of the neighbours' states, so its weight in the filled states can be too high.", "The remaining notes are on the crystal's structure and ground state.", "In our tests on oxides, the gap in r²SCAN with a U missed measured ones by 0.5 eV on average, and was about as often too wide as too narrow.", "r²SCAN+U can choose the wrong magnetic order, or give one to a crystal that really has none."], "caution": "Some of these results are doubtful; see the notes after them.", "values": {"filled_shells": {"V 3d": {"electrons_per_atom": 3.5, "centre_eV": -0.86, "lower_mark_eV": -6.1, "upper_mark_eV": 0.0}, "P 3p": {"electrons_per_atom": 1.0, "centre_eV": -7.98, "lower_mark_eV": -9.5, "upper_mark_eV": -5.4}, "O 2p": {"electrons_per_atom": 4.9, "centre_eV": -5.84, "lower_mark_eV": -8.9, "upper_mark_eV": -3.7}}, "shares_within_0.3_eV_of_the_valence_band_top_percent": {"V 3d": 90, "O 2p": 8, "P 3p": 1, "the rest": 1}, "shares_within_0.3_eV_of_the_conduction_band_bottom_percent": {"V 3d": 21, "Ca 3d": 4, "O 2p": 3, "P 3p": 2, "the rest": 70}, "shares_of_the_highest_filled_state_percent": {"V 3d": 88, "O 2p": 10, "P 3p": 1, "the rest": 1}, "shares_of_the_lowest_empty_state_percent": {"V 3d": 6, "Ca 3d": 4, "O 2p": 2, "the rest": 88}}, "structure": {"cell": {"a": 7.47, "b": 7.665, "c": 9.549, "beta": 111.51}, "sites": [["Ca", "2a", 0, 0, 0], ["V", "2b", 0.5, 0, 0], ["V", "4e", 0.3155, 0.1311, 0.4753], ["P", "4e", 0.0956, 0.0662, 0.7045], ["P", "4e", 0.3716, 0.7056, 0.1885], ["O", "4e", 0.1052, 0.5267, 0.802], ["O", "4e", 0.1192, 0.1949, 0.5923], ["O", "4e", 0.1704, 0.6206, 0.1736], ["O", "4e", 0.2226, 0.1149, 0.8686], ["O", "4e", 0.3206, 0.6225, 0.6052], ["O", "4e", 0.4642, 0.5805, 0.1115], ["O", "4e", 0.4824, 0.7164, 0.357]], "relaxed_in": "r²SCAN+U (U = 1 eV on V)", "starting_structure": "a calculated one from the Alexandria database"}, "ground_state": {"method": "r²SCAN+U", "program": "our DFT code", "energy_above_hull_meV_per_atom": 3, "magnetic_order": "antiferromagnetic"}, "notes_on_the_results": {"notes": ["The rest of the states lies in shells that aren't named, such as most elements' outer s, or in no orbital, as between the atoms. At the conduction-band bottom it is so large that the named shells are a poor description. Most metals' empty p shells aren't projected on, so their neighbours' counts and shares take in part of that weight."]}, "run_times": {"this_property": ["Our DFT code, r²SCAN+U single point with density of states, 2 runs (88 atoms, 3×3×3 k-mesh, 252-point k-mesh for the density of states, spin-polarised): 22 to 24 min each on 16 vCPUs (AMD EPYC).", "Of these, the runs added for the analysis of the shells (methods run: r²SCAN+U) used 6.4 vCPU-hours.", "Of these, the runs added for the analysis of the band edges (methods run: r²SCAN+U) used 6.0 vCPU-hours.", "A calculation may also rest on runs that weren't added for it."]}}